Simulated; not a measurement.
{"formula": "Sr5Ga6O14", "space_group": "P2_1/c", "property": "orbital make-up of the electronic states", "method": {"name": "r²SCAN, with Löwdin's projections of the states", "program": "our DFT code", "known_error": "In our tests on 61 crystals, our DFT code and VASP agreed within 0.05 eV on a centre and 1 point on a share nine times in ten, but another choice of orbitals often changes a share by 10 to 60% of itself, and typically moves a centre by 0.1 eV, or by 0.3 for an early metal's d and 0.7 for a metal's p."}, "notes": ["Our DFT code projects the states on free atoms' orbitals, made orthogonal by Löwdin's method, and our own script averages over energy, so counts and shares are approximate.", "A shell's centre is the mean energy of the middle 80% of its filled states, over all its element's atoms, and its marks are the means around their 10% and 90% points. Its count includes its share of the bonds, so a formally empty shell has one too.", "What a shell has below the lowest energy that is counted, as in the 2s bands of N, O and F, is left out, so its count can be short.", "Energies are from the valence-band top, and states are counted down to −12 eV, or −17 for Ga 4s. A shell may have gaps between its marks, so its centre is a mean and needn't be a level. Weight in a distant band can pull a mark far out, and the centre too.", "The shares of the highest filled and the lowest empty state are means over any states that are degenerate with them. Those within 0.3 eV can differ, since a flatter band nearby can outweigh that state.", "The empty d shell of Sr is projected on for the shares, and not for the counts.", "The d shell of Sr is wide enough to take in part of the neighbours' states, so its weight in the filled states can be too high.", "The remaining notes are on the crystal's structure and ground state.", "The measured crystal that matches it was made under high pressure, and may be only metastable at normal pressure.", "The gap in r²SCAN is typically 20 to 30% too narrow, by our tests."], "caution": "Some of these results are doubtful; see the notes after them.", "structure": {"cell": {"a": 8.155, "b": 8.191, "c": 10.895, "beta": 92.34}, "sites": [["Sr", "2a", 0, 0, 0], ["Sr", "4e", 0.1594, 0.09, 0.469], ["Sr", "4e", 0.4083, 0.7477, 0.0026], ["Ga", "4e", 0.1043, 0.7286, 0.7394], ["Ga", "4e", 0.2688, 0.0862, 0.753], ["Ga", "4e", 0.3867, 0.0597, 0.2122], ["O", "4e", 0.1015, 0.1816, 0.8378], ["O", "4e", 0.1058, 0.7208, 0.9056], ["O", "4e", 0.1631, 0.5774, 0.1618], ["O", "4e", 0.228, 0.5819, 0.6514], ["O", "4e", 0.3369, 0.2381, 0.6387], ["O", "4e", 0.4133, 0.0586, 0.3772], ["O", "4e", 0.4243, 0.0104, 0.8654]], "relaxed_in": "r²SCAN", "starting_structure": "a measured one from the Crystallography Open Database"}, "values": {"filled_shells": {"Ga 4s": {"electrons_per_atom": 0.5, "centre_eV": -4.98, "lower_mark_eV": -7.8, "upper_mark_eV": -3.6}, "Ga 4p": {"electrons_per_atom": 0.8, "centre_eV": -2.77, "lower_mark_eV": -4.6, "upper_mark_eV": -1.5}, "O 2p": {"electrons_per_atom": 5.1, "centre_eV": -1.61, "lower_mark_eV": -4.1, "upper_mark_eV": -0.3}}, "shares_within_0.3_eV_of_the_valence_band_top_percent": {"O 2p": 93, "Sr 4d": 3, "Ga 4p": 1, "the rest": 3}, "shares_within_0.3_eV_of_the_conduction_band_bottom_percent": {"Ga 4s": 18, "O 2p": 10, "Sr 4d": 2, "Ga 4p": 1, "the rest": 69}, "shares_of_the_highest_filled_state_percent": {"O 2p": 94, "Sr 4d": 3, "the rest": 3}, "shares_of_the_lowest_empty_state_percent": {"Ga 4s": 18, "O 2p": 7, "Sr 4d": 1, "the rest": 73}}, "ground_state": {"method": "r²SCAN", "program": "our DFT code", "energy_above_hull_meV_per_atom": 4, "magnetic_order": "none"}, "notes_on_the_results": {"notes": ["The rest of the states lies in shells that aren't named, such as most elements' outer s, or in no orbital, as between the atoms. At the conduction-band bottom it is so large that the named shells are a poor description. Most metals' empty p shells aren't projected on, so their neighbours' counts and shares take in part of that weight."]}, "run_times": {"this_property": ["Our DFT code, r²SCAN single point with density of states, 2 runs (50 atoms, 3×3×3 k-mesh, 245-point k-mesh for the density of states): 78 s to 3.8 min each on 16 vCPUs.", "Of these, the runs added for the analysis of the shells used 60 vCPU-minutes.", "Of these, the runs added for the analysis of the band edges used 21 vCPU-minutes."]}}